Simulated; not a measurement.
{"formula": "Li4P2S6", "space_group": "P-3m1", "property": "point defect", "of": {"defect": "Se on S's site", "site": ["S", "6i", 0.2253, 0.7747, 0.2392]}, "method": {"name": "r²SCAN supercell at one k-point, searched from several starting structures in PBEsol, corrected for its size, and set against HSE06's band edges", "program": "VASP 6.6.1, with our DFT code for the band edges and the permittivity, and pydefect 0.10.1 for the correction", "known_error": "This sort of defect wasn't checked systematically, but donors' levels deeper than 0.1 eV were 0.4 eV from measured ones on average, and anion vacancies' 0.6 eV, and localised holes were up to 0.8 eV too deep; formation energies were 0.5 eV off for Schottky and Frenkel pairs, nearly all in halides, and a like calculation of neutral oxygen vacancies was 0.8 eV off."}, "notes": ["An electron that might trap itself beside it wasn't sought. Only the nearest neighbours are listed, so longer bonds may be left out. HSE06 often makes so wide a gap too narrow, by a few tenths of an eV or, in the widest, by over 2 eV, so levels may lie further from one edge or both than is given, and one just inside the true gap may be missed. The edges' error also passes into the formation energies of charged states, and of those with a shallow or localised carrier.", "The remaining notes are on the crystal's structure and ground state.", "The gap in r²SCAN is typically 20 to 30% too narrow, by our tests."], "caution": "Some of these results are doubtful; see the notes after them.", "values": {"host_band_gap_eV": 3.72, "stable_charges": [1, 0], "further_charges_may_be_stable": true, "transition_levels": [{"charges": "+1/0", "above_valence_band_eV": 0.3, "below_conduction_band_eV": 3.42, "kind": "hole localised at the defect"}], "formation_energy_with_fermi_level_at_valence_band_top_eV": {"+1": -0.21, "0": 0.09}, "formation_energy_with_fermi_level_in_mid_gap_eV": 0.09, "growth_for_these_energies": {"favours_the_defect": "most", "chemical_potentials_from_elements_at_0_K_eV": {"Se": 0.0, "S": -0.33}, "in_equilibrium_with": ["solid Li₄P₂Se₆ (structure by analogy)"]}, "unpaired_electrons": {"+1": 1, "0": 0}, "capture_of_a_carrier": {"charge_before": 1, "captures": "electron", "zero_phonon_line_eV": 3.42, "relaxation_energy_eV": 0.53, "mean_phonon_energy_meV": 47, "huang_rhys_factor": 11.3, "classical_barrier_to_nonradiative_capture_eV": 3.92, "emission_peak_if_radiative_eV": 2.89, "emission_width_at_300_K_eV": 0.44}}, "structure": {"cell": {"a": 10.541, "c": 6.608}, "sites": [["Li", "6g", 0.3331, 0, 0], ["Li", "6h", 0.3335, 0, 0.5], ["P", "2c", 0, 0, 0.3302], ["P", "2d", "1/3", "2/3", 0.1654], ["P", "2d", "1/3", "2/3", 0.8239], ["S", "6i", 0.1082, 0.8918, 0.7412], ["S", "6i", 0.2253, 0.7747, 0.2392], ["S", "6i", 0.4416, 0.5584, 0.7534]], "relaxed_in": "r²SCAN", "starting_structure": "a calculated one from the Materials Cloud three-dimensional crystals database, as copied in the data set Massive Atomic Diversity"}, "ground_state": {"method": "r²SCAN", "program": "our DFT code", "energy_above_hull_meV_per_atom": 0, "magnetic_order": "none"}, "notes_on_the_results": {"notes": ["Charges from +2 to −2 were calculated, in a supercell of 72 atoms whose images lie 10.5 Å apart. There, at one mean-value k-point, away from Γ, VASP relaxed 18 defect structures with PBEsol, and then, with r²SCAN, the best at each charge that the defect held. A relaxation stops, often at its first step in the second functional, once it is predicted to gain under 4 meV more in the first or 8 meV in the second, and that gain is counted. One that runs out of steps may have up to 50 meV left. The size correction (after Kumagai and Oba) uses a static permittivity of 9.2 to 11.3 by axis. Of three sites it is on the one that is lowest at a charge of 0, by 0.00 and 0.01 eV in PBEsol. Its other charges were started only there, and on another site its levels may differ.", "Aligned by the mean electrostatic potential, HSE06's valence-band top lies 0.45 eV below r²SCAN's, and its conduction-band bottom 0.19 eV above r²SCAN's, whose gap is 3.08 eV with the supercell's settings. Unless it is said below, a deep level stays put while those edges move, so its depth changes by that edge's shift.", "At the level (+1/0) the hole is localised on a single Se (one with 4 Li and 1 P neighbours). Its energy is taken from the orbital that it empties, in the distorted cell with that orbital filled, since r²SCAN would spread it out, and moves with the valence-band top from r²SCAN to HSE06.", "At a charge of 0, it has 1 P at 2.18 Å and 2 Li at 2.64 Å, where S had 1 P at 2.03 Å and 2 Li at 2.59 Å. At a charge of −2, it has 1 P at 2.17 Å, where S had 1 P at 2.03 Å, and one P atom has moved 1.4 Å towards the defect's site. At a charge of +1 the defect has the localised hole. 53% of its orbital is on one Se, with 28% in all on three S nearby. The Se's bond to P, of 2.18 Å, lengthens by 0.04 Å, and its 4 bonds to Li, of 2.63 to 2.70 Å, lengthen by between 0.07 and 0.24 Å.", "At a charge of +1 the defect can capture an electron from the conduction-band bottom, which frees 3.42 eV. The atoms then move, by 1.7 amu^½ Å in mass-weighted distance, and give 0.53 eV to phonons, so the emission peaks at 2.89 eV. Of that relaxation, 0.19 eV is the correction for the cell's size, mostly for the ions' polarisation beyond it. The motion and its forces are only those within the cell. By the forces that set off that motion, the phonons' mean energy is 47 meV, and so the Huang–Rhys factor is 11. That makes the band 0.37 eV wide at half its height in the cold, and 0.44 eV at 300 K. The two states' parabolas cross 3.9 eV up, which is the classical barrier to capture without light. Any error in HSE06's gap passes into these energies. Stiff modes rule the phonons' mean energy, so the Huang–Rhys factor is a lower bound. The electron is taken from its band's edge, though by this method it first traps itself in this crystal, by 0.68 eV, which would lower the zero-phonon line by as much. In our tests in GaN, this method's emission peaks were 0.15 to 0.9 eV too low.", "At a charge of −2, but for the move of the conduction-band bottom to HSE06's, electrons are bound hardly more deeply than in the perfect crystal, if at all, and may lie on the host. So that charge isn't counted. Whether a charge more negative than 0 is stable isn't known, since that turns on an energy that this method can't give.", "These numbers aren't settled, and are only for information. With the Fermi level at the valence-band top, the formation energy came out at 3.55 eV at a charge of −1 and 5.62 eV at −2. Counted from the valence-band top, the runs put the level (0/−2) at 2.77 eV.", "With the Fermi level less than 0.21 eV above the valence-band top its energy is below zero, so it would form until it had pushed the Fermi level back.", "The remaining notes are on the crystal's structure and ground state.", "Learned potentials relaxed some other structures of this formula and put them higher, and DFT didn't calculate them, so one may still be lower."]}, "run_times": {"this_property": ["Our DFT code, r²SCAN single point (36 atoms, 18 k-points): 13 s on 4 vCPUs (Intel Xeon).", "Our DFT code, HSE06 single point with band energies (36 atoms, 9 k-points, bands at 2 k-points): 2.0 min on 16 vCPUs (Intel Xeon).", "Our DFT code, r²SCAN single point with band energies (36 atoms, 36 k-points, bands at 4 k-points): 13 s on 16 vCPUs (AMD EPYC).", "Our DFT code, r²SCAN DFPT Γ-point phonons, permittivity and Born charges with their ground state (36 atoms, 18 k-points, further k-points of its own for the field's response): 63 s on 16 vCPUs (Intel Xeon).", "pydefect, finite-size charge corrections, 31 runs: 1 to 5 s each on 4 vCPUs (AMD EPYC), summing to 96 s.", "Its runs, timed or not, include those on the perfect crystal, and any on an element, but not those behind its hull of competing phases."]}}